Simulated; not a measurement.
{"formula": "NiRhPdPt", "space_group": "I-4m2", "property": "optical response and colour of a metal", "method": {"name": "r²SCAN", "program": "dft", "known_error": "In our tests on 21 metals, its reflectance near 633 nm missed the measured one by 4 percentage points in the median, but by 19 to 28 in copper, TiN and AuAl₂, and in an earlier test by 38 in VN."}, "notes": ["The spectrum is that of independent particles, without local fields or spin–orbit coupling. The free electrons' damping isn't calculated, but taken as 0.1 eV. The transitions between bands are smeared by 0.1 eV, and their lifetimes, which would smooth peaks and dips, are left out.", "A reflectance is a flat surface's at normal incidence, and the colour is that of its mirror reflection in daylight. They and ε are means over polarisations. The film is free-standing and has that mean ε, and the sunlight is AM1.5G. The sphere is far smaller than the wavelength, and a value for a range is a mean over photon energy.", "These are the figures of the magnetic order that is given, and can change much with that order. The plasma energy and colour can be far off if the moments are false.", "The lowest plasmon is taken as the first energy at which ε₁ rises through zero with an ε₂ under 2, or under 5 if that zero is sharp.", "The remaining notes are on the crystal's structure and ground state.", "The magnetic orders were compared without spin–orbit coupling, which is strong on Rh, and can change which is lowest.", "r²SCAN can give a metal moments that are too large, or that the real one lacks, and can choose the wrong order."], "structure": {"cell": {"a": 3.807, "c": 7.65}, "sites": [["Ni", "2a", 0, 0, 0], ["Rh", "2b", 0, 0, 0.5], ["Pd", "2c", 0, 0.5, 0.25], ["Pt", "2d", 0, 0.5, 0.75]], "relaxed_in": "r²SCAN", "starting_structure": "a calculated one from the Alexandria database"}, "values": {"unscreened_plasma_energy_of_free_electrons_eV": 5.18, "least_unscreened_plasma_energy_over_polarisations_eV": 4.25, "polarisation_of_plasmon_and_onset": "across c", "lowest_plasmon_eV": null, "interband_onset_eV": null, "reflectance_percent": {"450 nm": 67, "550 nm": 73, "633 nm": 74, "650 nm": 74}, "permittivity_at_633_nm": {"ε1": -21, "ε2": 30}, "interband_ε2": {"0.5 eV": 110, "0.75 eV": 89, "1 eV": 72, "1.25 eV": 56, "1.5 eV": 43, "2 eV": 28, "3 eV": 14, "5 eV": 5.1}, "plasmonic_quality_−ε1/ε2_at_633_nm": 0.71, "colour_CIELAB": {"L*": 88, "a*": 0, "b*": 4, "C*": 4}, "sunlight_absorbed_by_an_opaque_piece_percent": 26, "daylight_through_a_10_nm_film_percent": 16, "width_of_hyperbolic_range_eV": 0.0, "absorption_of_a_small_sphere_in_water_um2_per_um3": {"400 to 700 nm": 11, "700 to 1350 nm": 2.5}, "mean_interband_ε2_from_800_to_2500_nm": 71}, "ground_state": {"method": "r²SCAN", "program": "dft", "energy_above_hull_meV_per_atom": 62, "magnetic_order": "ferromagnetic"}, "notes_on_the_results": {"notes": ["The free electrons' plasma energy is 5.18 eV (5.6 across c and 4.2 along c). The plasmon is given for light polarised across c, where the crystal conducts best. That polarisation's ε₁ first rises through zero at 7.99 eV, but with an ε₂ of 2.4 that is too damped to count as a plasmon. With such a loss a zero counts only if its width is under a fifth of its energy, and this one's width is 4.58 eV. That polarisation has no plasmon up to 24 eV.", "For light polarised across c, the ε₂ of the transitions between bands is already over 1 at 0.3 eV, the lowest energy that is looked at, so no onset is given.", "The absorption of a small sphere of it in water has no strong, clear peak between 0.5 and 5 eV, but rises to 105 μm² per μm³ by 5 eV. The sphere's plasmon needs ε₁ near −3.5 and a small ε₂.", "From 0.65 eV to 0.72 eV, ε₁ is negative for one polarisation and positive for another. But to count as hyperbolic it has to be larger in size than ε₂ in both, and no such range is 0.05 eV wide. Within that stretch it comes nearest at 0.68 eV, where ε is −59 + 99i across c and 2.0 + 101i along c."]}, "run_times": {"this_property": ["r²SCAN single point with independent-particle optics (4 atoms, 3,888 k-points, 972-point k-mesh for the optics, 76 bands, k·p interpolation between the k-points, spin-polarised): 2.2 min on 4 vCPUs (AMD EPYC)."]}}